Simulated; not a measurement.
{"formula": "CaNiSi2O6", "space_group": "C2/c", "property": "surface energy and band edges", "of": {"face": "(0 0 1)", "termination": "half a plane of O, with O at 0.72 Å beneath it as cut"}, "method": {"name": "r²SCAN+U (U = 2.4 eV on Ni) on a slab", "program": "dft"}, "notes": ["The cut leaves half of one plane on each side, and a face that ends in a whole plane can have very different values.", "The cut breaks 9.2 Ca–O (2.33 to 2.72 Å), 4.6 Ni–O (2.06 Å) and 4.6 Si–O (1.66 to 1.68 Å) bonds per nm², for the two new faces together.", "With a U, the d or f electrons at a face may have several states, and no other was sought.", "The slab is bare and stoichiometric. A learned potential (PET-OMat) chose its cut and starting positions, from which r²SCAN+U relaxed it, with its middle held.", "The remaining notes are on the crystal's structure and ground state.", "In our tests on oxides of divalent Mn or Ni, the gap in r²SCAN with a U was mostly too narrow, by up to 1.8 eV.", "r²SCAN+U can choose the wrong magnetic order, or give one to a crystal that really has none."], "caution": "Some of these results are doubtful; see the notes after them.", "values": {"surface_energy_J_per_m2": null, "ionisation_energy_eV": null, "electron_affinity_eV": null}, "structure": {"cell": {"a": 9.762, "b": 8.891, "c": 5.24, "beta": 105.93}, "sites": [["Ca", "4e", 0, 0.2023, 0.25], ["Ni", "4e", 0, 0.5908, 0.25], ["Si", "8f", 0.2128, 0.0931, 0.7718], ["O", "8f", 0.1161, 0.413, 0.1431], ["O", "8f", 0.1395, 0.2511, 0.6799], ["O", "8f", 0.1485, 0.0186, 0.0064]], "relaxed_in": "r²SCAN+U (U = 2.4 eV on Ni)", "starting_structure": "a measured one from the Crystallography Open Database", "slab": {"atoms": 120, "thickness_A": 15.1, "surface_cell": {"a": 8.89, "b": 9.76, "gamma": 90.0}}}, "ground_state": {"method": "r²SCAN+U", "program": "dft", "energy_above_hull_meV_per_atom": 0, "magnetic_order": "antiferromagnetic"}, "notes_on_the_results": {"notes": ["More than 3.5 Å below the face, neighbouring atoms move 0.6 Å against each other as the slab relaxes, so it may no longer be a piece of this crystal. So its figures are unreliable, and none is given as a value."], "on_the_method": {"known_error": "None applies, since it gives no value."}}, "run_times": {"this_property": ["The learned potential PET-OMat, first guess at the structure, which DFT may not use (40 atoms): 10 s on 4 vCPUs (Intel Xeon).", "The learned potential PET-OMat, screening and relaxations of candidate slabs, 5 runs: from 8 s (at most 96 atoms) to 20 min (at most 200 atoms, 11 faces) on 16 vCPUs (Intel Xeon), summing to 29 min.", "r²SCAN+U relaxation in a fixed cell, 8 runs (spin-polarised, cell with vacuum): from 76 s (80 atoms, 8 k-points, 6 steps) to 3.2 min (120 atoms, 8 k-points, 5 steps) on 16 vCPUs (AMD EPYC), summing to 18 min.", "r²SCAN+U single point, 14 runs (spin-polarised): from 12 s (40 atoms, 32 k-points) to 2.1 min (120 atoms, 8 k-points, cell with vacuum) on 16 vCPUs (AMD EPYC), summing to 14 min.", "r²SCAN+U single point with band energies, 5 runs (spin-polarised): from 11 s (40 atoms, 16 k-points, bands at 1 k-point) to 6.3 min (120 atoms, 12 k-points, bands at 22 k-points, cell with vacuum) on 16 vCPUs (AMD EPYC), summing to 17 min.", "HSE06 single point with band energies (40 atoms, 16 k-points, bands at 3 k-points, spin-polarised): 51 s on 16 vCPUs (AMD EPYC).", "HSE06 single point, 2 runs (80 atoms, 3 k-points, spin-polarised, cell with vacuum): 74 to 81 min each on 16 vCPUs (AMD EPYC).", "HSE06 single point, unfinished (80 atoms, 6 k-points, spin-polarised, cell with vacuum): 7.5 h on 16 vCPUs (AMD EPYC).", "Together these used 182 vCPU-hours.", "These runs were for 5 cuts of its faces together."]}}